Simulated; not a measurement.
{"formula": "Zn2OS", "space_group": "I-42d", "property": "point defect", "of": {"defect": "N on O's site"}, "method": {"name": "r²SCAN supercell at one k-point, searched from several starting structures in PBEsol, corrected for its size, and set against HSE06's band edges", "program": "VASP 6.6.1, with our DFT code for the band edges and the permittivity, and pydefect 0.10.1 for the correction", "known_error": "Twenty-four acceptors' levels were 0.26 eV from measured ones on average, and mostly too deep; formation energies were 0.5 eV off for Schottky and Frenkel pairs, nearly all in halides, and a like calculation of neutral oxygen vacancies was 0.8 eV off."}, "notes": ["Charges from +1 to −1 were calculated, in a supercell of 64 atoms whose images lie 9.9 Å apart. There, at one mean-value k-point, away from Γ, VASP relaxed eight defect structures with PBEsol, and then, with r²SCAN, the best at each charge that the defect held. A relaxation stops, often at its first step in the second functional, once it is predicted to gain under 4 meV more in the first or 8 meV in the second, and that gain is counted. One that runs out of steps may have up to 50 meV left. The size correction (after Kumagai and Oba) uses a static permittivity of 9.4 to 9.7 by axis.", "The remaining notes are on the crystal's structure and ground state.", "The gap of an oxide of Zn, Cd, In or tetravalent Sn in r²SCAN is often half the real one."], "caution": "Some of these results are doubtful; see the notes after them.", "values": {"host_band_gap_eV": 2.56, "stable_charges": [0, -1], "transition_levels": [{"charges": "0/-1", "above_valence_band_eV": 1.02, "below_conduction_band_eV": 1.54}], "formation_energy_with_fermi_level_at_valence_band_top_eV": {"+1": 2.25, "0": 2.16, "-1": 3.18}, "formation_energy_with_fermi_level_in_mid_gap_eV": 1.9, "growth_for_these_energies": {"favours_the_defect": "most", "chemical_potentials_from_elements_at_0_K_eV": {"N": -1.03, "O": -3.27}, "in_equilibrium_with": ["the phases into which the crystal would decompose, in its place", "N₂ gas at 1000 K and 1 bar", "elemental Zn", "solid ZnO from the Materials Project"]}, "unpaired_electrons": {"0": 1, "-1": 0}, "capture_of_a_carrier": {"charge_before": 0, "captures": "electron", "zero_phonon_line_eV": 1.54, "relaxation_energy_eV": 0.3, "mean_phonon_energy_meV": 40, "huang_rhys_factor": 7.4, "classical_barrier_to_nonradiative_capture_eV": 1.29, "emission_peak_if_radiative_eV": 1.24, "emission_width_at_300_K_eV": 0.32}}, "structure": {"cell": {"a": 4.958, "c": 9.901}, "sites": [["Zn", "8d", 0.1943, 0.25, 0.125], ["O", "4a", 0, 0, 0], ["S", "4b", 0, 0, 0.5]], "relaxed_in": "r²SCAN", "starting_structure": "a calculated one from the Open Quantum Materials Database"}, "ground_state": {"method": "r²SCAN", "program": "our DFT code", "energy_above_hull_meV_per_atom": 65, "magnetic_order": "none"}, "notes_on_the_results": {"notes": ["Aligned by the mean electrostatic potential, HSE06's valence-band top lies 0.57 eV below r²SCAN's, and its conduction-band bottom 0.26 eV above r²SCAN's, whose gap is 1.73 eV with the supercell's settings. Unless it is said below, a deep level stays put while those edges move, so its depth changes by that edge's shift.", "No positive state was found to be stable in the gap (though the crossing (+1/0) lies only 0.09 eV inside the valence band).", "At a charge of −1, it has 4 Zn at 1.92 Å, where O had 4 Zn at 2.00 Å. At a charge of 0, with one unpaired electron and 42% of the atoms' spin on one N, it has 4 Zn at 1.95 to 1.98 Å, where O had 4 Zn at 2.00 Å.", "These energies put the crystal 65 meV per atom above its competing phases of other formulas, so it is taken as level with them, which narrows the chemical potentials' range or fixes them.", "At a charge of 0 the defect can capture an electron from the conduction-band bottom, which frees 1.54 eV. The atoms then move, by 1.7 amu^½ Å in mass-weighted distance, and give 0.30 eV to phonons, so the emission peaks at 1.24 eV. Of that relaxation, 0.15 eV is the correction for the cell's size, mostly for the ions' polarisation beyond it. The motion and its forces are only those within the cell. By the forces that set off that motion, the phonons' mean energy is 40 meV, and so the Huang–Rhys factor is 7.4. That makes the band 0.26 eV wide at half its height in the cold, and 0.32 eV at 300 K. The two states' parabolas cross 1.3 eV up, which is the classical barrier to capture without light. Any error in HSE06's gap passes into these energies. Stiff modes rule the phonons' mean energy, so the Huang–Rhys factor is a lower bound. In our tests in GaN, this method's emission peaks were 0.15 to 0.9 eV too low.", "N₂ and O₂ are taken as no richer than at 1000 K and 1 bar, and all else is at 0 K. No growth is in equilibrium with so unstable a crystal. Its own atoms' chemical potentials are on average 0.07 eV higher than those that are used, and one element's may be many times that, which would shift the formation energies, but not the levels.", "At a charge of +1, where it isn't stable, the last carriers may be the band's own, which only so small a cell holds near the defect. Only the nearest neighbours are listed, so longer bonds may be left out. HSE06 often makes so wide a gap too narrow, by a few tenths of an eV or, in the widest, by over 2 eV, so levels may lie further from one edge or both than is given, and one just inside the true gap may be missed. The edges' error also passes into the formation energies of charged states, and of those with a shallow or localised carrier."]}, "run_times": {"this_property": ["Our DFT code, r²SCAN single point (8 atoms, 75 k-points): 6 s on 4 vCPUs (Intel Xeon).", "Our DFT code, HSE06 single point with band energies (8 atoms, 75 k-points, bands at 1 k-point): 17 s on 16 vCPUs (AMD EPYC).", "Our DFT code, r²SCAN single point with band energies (8 atoms, 147 k-points, bands at 4 k-points): 8 s on 4 vCPUs (AMD EPYC).", "Our DFT code, r²SCAN DFPT Γ-point phonons, permittivity and Born charges with their ground state (8 atoms, 128 k-points, 432-point k-mesh for the density and further k-points of its own for the field's response): 28 s on 16 vCPUs (AMD EPYC).", "pydefect, finite-size charge corrections, 14 runs: 2 to 4 s each on 4 vCPUs, summing to 38 s.", "Its runs, timed or not, include those on the perfect crystal, and any on an element, but not those behind its hull of competing phases."]}}